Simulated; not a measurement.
{"formula": "Ag2AuNpCl8", "space_group": "P-1", "property": "band gap", "method": {"name": "HSE06, without phonons or spin–orbit coupling", "program": "dft", "known_error": "We have no test on such magnets, and in our tests on four magnetic dioxides of actinides HSE06 missed the measured gap by 0.3 eV on average."}, "notes": ["Whether the gap is direct is judged in the zone of the magnetic cell, which is twice as large as the crystal's primitive cell and folds its bands.", "HSE06 with spin–orbit coupling isn't set up here for magnets.", "Spin–orbit coupling, which is left out, splits a partly filled f shell, and may change this gap markedly.", "The remaining notes are on the crystal's structure and ground state.", "A partly filled 5f shell has several states in r²SCAN, and a calculation can end in one that is up to 0.1 eV per atom above the lowest, with another gap and another ranking of the magnetic orders.", "The ground state's moments on neptunium are the spins alone, without the orbital moments that spin–orbit coupling brings. The real moments on neptunium, and their order, may be quite different, or they may vanish.", "r²SCAN puts the filled 5f levels of neptunium too high and the empty ones too low, so the real gap may be much wider than r²SCAN's, as it was by 1.5 to 2 eV in our tests of three dioxides.", "r²SCAN+rVV10 can choose the wrong magnetic order, or give one to a crystal that really has none."], "caution": "The crystal's structure or ground state is in some doubt; see the notes after the results.", "structure": {"cell": {"a": 6.436, "b": 7.011, "c": 8.583, "alpha": 63.47, "beta": 73.58, "gamma": 62.85}, "sites": [["Ag", "2i", 0.4003, 0.525, 0.8034], ["Au", "1a", 0, 0, 0], ["Np", "1g", 0, 0.5, 0.5], ["Cl", "2i", 0.0616, 0.8945, 0.3105], ["Cl", "2i", -0.0048, 0.5415, 0.7883], ["Cl", "2i", 0.4094, 0.8205, 0.9323], ["Cl", "2i", 0.4467, 0.2666, 0.5027]], "relaxed_in": "r²SCAN+rVV10", "starting_structure": "a calculated one from the Alexandria database"}, "values": {"band_gap_eV": 1.57, "gap_type": "indirect", "least_direct_gap_eV": 1.66, "band_gap_with_spin_orbit_eV": null}, "ground_state": {"method": "r²SCAN+rVV10", "program": "dft", "energy_above_hull_meV_per_atom": 46, "band_gap_eV": 0.67, "magnetic_order": "antiferromagnetic"}, "notes_on_the_results": {"notes": ["The remaining notes are on the crystal's structure and ground state.", "The crystal's relaxation moved far from the starting structure.", "A further run with spin–orbit coupling ended with markedly other moments than the ground state's, which may or may not be the coupling's doing."]}, "run_times": {"this_property": ["HSE06 single point with band energies, 2 runs (24 atoms, 18 k-points, bands at 6 k-points, spin-polarised): 6.3 to 11 min each on 32 vCPUs (AMD EPYC).", "PBEsol+U single point, 2 runs (24 atoms, 4 k-points, spin-polarised): 70 s to 1.7 min each on 4 vCPUs.", "PBEsol+U search for the lowest filling of the orbitals (24 atoms, 4 k-points, spin-polarised, light settings): 2.4 min on 4 vCPUs (Intel Xeon).", "Together these used 9.6 vCPU-hours."]}}